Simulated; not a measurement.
{"formula": "Cr2Rh6Ir", "space_group": "C2/m", "property": "magnetic ordering temperature, exchange couplings and magnons", "method": {"name": "r²SCAN linear response, with a classical Monte Carlo", "program": "The DFT code and UppASD 6.0.2"}, "notes": ["The spins are turned slightly, with all the electrons free to relax, and the energy is mapped on E = −Σ J e·e over pairs of unit vectors, so a positive J favours parallel spins.", "The model leaves out anisotropy, which can hold a collinear order against a small gain.", "The Curie–Weiss temperature is much rougher than an ordering temperature, and can have the wrong sign where couplings compete.", "A coupling's neighbours are the number of such pairs that an atom of its first site has, on average.", "An element's sites are numbered as they come in the structure.", "The values leave out spin–orbit coupling.", "The remaining notes are on the crystal's structure and ground state.", "r²SCAN puts the magnetic metals Cr, Fe and Co too low in energy beside many of their compounds, so one that has been made can seem unstable, most of all where that element is among its competing phases.", "r²SCAN can give a metal moments that are too large, or that the real one lacks, and can choose the wrong order."], "caution": "Some of these results are doubtful; see the notes after them.", "values": {"curie_temperature_K": null, "mean_field_temperature_K": 387, "curie_weiss_temperature_K": 384, "model_keeps_the_order": false, "magnon_bandwidth_meV": null, "mean_spins_by_hirshfeld_partitioning_μB": {"Cr": 2.65}, "chief_couplings": [{"pair": "Cr–Cr", "distance_Å": 2.81, "neighbours": 1, "J_meV": -21.8}, {"pair": "Cr–Cr", "distance_Å": 3.71, "neighbours": 1, "J_meV": 2.0}, {"pair": "Cr–Cr", "distance_Å": 3.77, "neighbours": 2, "J_meV": -3.3}, {"pair": "Cr–Cr", "distance_Å": 4.65, "neighbours": 2, "J_meV": -7.7}, {"pair": "Cr–Cr", "distance_Å": 4.7, "neighbours": 2, "J_meV": -4.6}, {"pair": "Cr–Cr", "distance_Å": 5.29, "neighbours": 2, "J_meV": 28.4}, {"pair": "Cr–Cr", "distance_Å": 7.07, "neighbours": 2, "J_meV": 8.2}, {"pair": "Cr–Cr", "distance_Å": 7.12, "neighbours": 10, "J_meV": 4.4}]}, "structure": {"cell": {"a": 11.433, "b": 3.771, "c": 6.03, "beta": 108.53}, "sites": [["Cr", "4i", 0.4431, 0, 0.6754], ["Rh", "4i", 0.1092, 0, 0.6642], ["Rh", "4i", 0.2204, 0, 0.3339], ["Rh", "4i", 0.3351, 0, 0.9995], ["Ir", "2a", 0, 0, 0]], "relaxed_in": "r²SCAN", "starting_structure": "a calculated one from the Alexandria database"}, "ground_state": {"method": "r²SCAN", "program": "dft", "energy_above_hull_meV_per_atom": 46, "magnetic_order": "ferromagnetic", "kind_of_order_is_decided_in_this_method": false}, "notes_on_the_results": {"notes": ["In this calculation it is a metal. The moments on Rh1 (0.30 μB), Rh2 (0.35 μB), Rh3 (0.41 μB) and Ir (0.31 μB) count as induced, and not as spins. Induced moments are by Hirshfeld's partitioning. The spins of Cr are given the atoms' own moments, by Hirshfeld's partitioning, since the DFT code's figure for the moment that turns with each is much smaller, or of the other sign. The magnons depend on that choice, and are rough.", "All of one atom's couplings add up to: Cr +99.3 meV. The model fades them out between 12 and 24 Å, and each sum is of the faded ones, though the chief couplings are given whole. Couplings that aren't listed change these sums markedly.", "Cooled in UppASD, the model ends in a spiral with a period of about 69 Å, 0.35 meV per spin below this order. That gain is 0.7% of the cooled state's energy. In that state the Cr–Cr pairs at 2.81 Å that are parallel in this order have a mean cosine of +0.71, and the Cr–Cr pairs at 7.12 Å that are parallel in this order have a mean cosine of +0.89.", "In a classical Monte Carlo (UppASD) the cooled state orders at 254 K, against 387 K in mean field. Since that state isn't the collinear order that was calculated, only the mean-field figure, which is nearly the same for both, is given as a value.", "The response is on a k-mesh of 784 points, with a smearing of 0.1 eV.", "A metal's distant couplings converge slowly. In our test on 142 metals of up to 16 atoms, by the force theorem, a k-mesh 1.5 times as fine, with the couplings faded out by 36 Å, changed the mean-field temperature by a median 1%. It changed those stiffnesses and magnon speeds that we would give as values by a median 3%, and one in ten by over 14%, and it reversed the order's stability against small turns in 9 of the metals.", "The remaining notes are on the crystal's structure and ground state.", "The magnetic order is undecided, since the lowest states are too close to rank with confidence."]}, "run_times": {"this_property": ["r²SCAN single point (9 atoms, 135 k-points, spin-polarised, light settings): 16 s on 4 vCPUs (AMD EPYC).", "r²SCAN single point with exchange couplings (9 atoms, 784 k-points, spin-polarised): 4.9 min on 16 vCPUs (Intel Xeon).", "UppASD, classical Heisenberg Monte Carlo temperature scan with the model's ground state (2 spins and 930 couplings per cell, supercells of some thousands of spins): 18 min on 2 vCPUs (AMD EPYC).", "Together these used 1.9 vCPU-hours."]}}